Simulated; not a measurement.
{"formula": "In(TeO3)F", "space_group": "P2_1/c", "property": "lattice thermal conductivity", "of": {"temperature_K": 300}, "method": {"name": "the phonons' Boltzmann equation with three-phonon, four-phonon and isotope scattering, and wave-like tunnelling between branches, on forces from r²SCAN+rVV10", "program": "The DFT code, phono3py 4.13 and FourPhonon 1.3, with our own scripts for the force constants", "known_error": "In our test of r²SCAN+rVV10 near 300 K on 14 crystals of layers or chains, and none of molecules, it was typically a factor of 1.4 from the measured value, and mostly too high."}, "notes": ["The conductivity is a mean over directions, for the perfect lattice as it is at 0 K, whether or not that survives to this temperature.", "The force constants were fitted to the forces in 70 randomly displaced supercells, with Born charges found by perturbation theory with r²SCAN.", "Across weak bonds the value is the least sure: in three layered crystals, other random supercells moved it by 11 to 24%, and the ratio of the best direction to the worst by up to 37%.", "The strongest bonds set the cubic forces' share, which says little of a loosely held atom.", "The carriers' medians are weighted by the heat that each mode carries, and that of the free path needn't be the product of the other two. These medians follow whichever modes still carry the heat, so more scattering can raise them.", "The carriers' speed along a direction is only its part that way, and the figures that name no direction are of the mean.", "Branches are counted from the lowest at each wavevector.", "The phonons' mesh has 225 wavevectors, and a listed mode's share of the heat is that of all its equivalent wavevectors together. The modes nearest Γ also stand for the longer waves that the mesh misses, so their shares, and those of the lowest frequencies, depend on the mesh.", "Tunnelling between branches is in the conductivity, and is left out of the shares of the heat and of the medians.", "The grains' walls are taken to scatter every phonon. The values by axis within one grain have the bulk crystal's tunnelling.", "Wavevectors q are in the reciprocal axes of the conventional cell.", "The values leave out spin–orbit coupling.", "The remaining notes are on the crystal's structure and ground state.", "The gap in r²SCAN+rVV10 is typically 20 to 30% too narrow, by our tests."], "values": {"conductivity_W_per_m_K": 3.2, "conductivity_by_axis_W_per_m_K": {"a": 1.6, "b": 4.2, "c": 3.9}, "principal_conductivities_W_per_m_K": [1.5, 3.9, 4.2], "isotopically_pure_conductivity_W_per_m_K": 3.2, "conductivity_in_100_nm_grains_W_per_m_K": 2.4, "conductivity_by_axis_within_one_100_nm_grain_W_per_m_K": {"a": 1.1, "b": 3.2, "c": 2.9}, "frequency_below_which_heat_is_carried_in_100_nm_grains_cm-1": {"50%": 49, "90%": 165}, "percent_of_heat_by_the_lowest_three_branches_in_100_nm_grains": 64, "lattice_thermal_diffusivity_mm2_per_s": 1.4, "isochoric_heat_capacity_MJ_per_m3_K": 2.31, "heat_carriers": {"median_free_path_nm": 30, "median_speed_km_per_s": 2.0, "median_lifetime_ps": 13, "percent_of_heat_capacity_that_carries_half_the_heat": 0.97}, "heat_carriers_along_the_best_direction": {"median_speed_km_per_s": 1.6, "median_lifetime_ps": 11, "percent_of_heat_capacity_that_carries_half_the_heat": 0.83}, "heat_carriers_along_the_worst_direction": {"median_speed_km_per_s": 1.4, "median_lifetime_ps": 21, "percent_of_heat_capacity_that_carries_half_the_heat": 0.2}, "frequency_below_which_heat_is_carried_cm-1": {"50%": 40, "90%": 123}, "percent_of_heat_by_frequency_cm-1": {"0 to 25": 18, "25 to 50": 46, "50 to 75": 17, "75 to 100": 7, "100 to 125": 3, "125 to 150": 2, "150 to 175": 1, "175 to 200": 1, "200 to 225": 1, "225 to 250": 0, "over 250": 5}, "percent_of_heat_by_branch": {"1": 29, "2": 27, "3": 18, "4": 4, "5": 2, "6": 3, "7 to 72": 18}, "modes_that_carry_the_most_heat": [{"branch": 1, "at": "q = (1/5, 1/9, 0)", "equivalent_wavevectors": 4, "frequency_cm-1": 20, "speed_km_per_s": 2.2, "lifetime_ps": 44, "percent_of_heat": 2.4}, {"branch": 2, "at": "q = (0, 1/9, 1/5)", "equivalent_wavevectors": 4, "frequency_cm-1": 30, "speed_km_per_s": 2.7, "lifetime_ps": 28, "percent_of_heat": 2.4}, {"branch": 2, "at": "q = (0, 0, 1/5)", "equivalent_wavevectors": 2, "frequency_cm-1": 22, "speed_km_per_s": 2.5, "lifetime_ps": 51, "percent_of_heat": 2.4}, {"branch": 3, "at": "q = (0, 1/9, 0)", "equivalent_wavevectors": 2, "frequency_cm-1": 29, "speed_km_per_s": 4.0, "lifetime_ps": 26, "percent_of_heat": 2.4}, {"branch": 2, "at": "q = (0, 1/9, 0)", "equivalent_wavevectors": 2, "frequency_cm-1": 18, "speed_km_per_s": 2.6, "lifetime_ps": 61, "percent_of_heat": 2.3}, {"branch": 3, "at": "q = (1/5, 0, 0)", "equivalent_wavevectors": 2, "frequency_cm-1": 30, "speed_km_per_s": 3.3, "lifetime_ps": 29, "percent_of_heat": 2.3}, {"branch": 2, "at": "q = (1/5, 0, 0)", "equivalent_wavevectors": 2, "frequency_cm-1": 14, "speed_km_per_s": 1.6, "lifetime_ps": 110, "percent_of_heat": 2.1}, {"branch": 1, "at": "q = (0, 0, 1/5)", "equivalent_wavevectors": 2, "frequency_cm-1": 15, "speed_km_per_s": 2.0, "lifetime_ps": 67, "percent_of_heat": 2.0}], "heat_capacity_weighted_anharmonic_linewidth_percent_of_frequency": 2.4, "cubic_forces_at_classical_thermal_displacements_percent_of_harmonic": 15, "four_phonon_percent_of_heat_carrying_phonons_scattering": 7, "tunnelling_percent_of_conductivity": 9}, "structure": {"cell": {"a": 8.135, "b": 5.359, "c": 7.87, "beta": 88.37}, "sites": [["In", "4e", 0.1379, 0.2276, 0.3238], ["Te", "4e", 0.2974, 0.706, 0.1359], ["O", "4e", 0.0988, 0.5994, 0.668], ["O", "4e", 0.161, 0.0766, 0.5695], ["O", "4e", 0.2707, 0.5656, 0.3576], ["F", "4e", 0.3777, 0.051, 0.2781]], "relaxed_in": "r²SCAN+rVV10", "starting_structure": "a measured one from the Crystallography Open Database"}, "ground_state": {"method": "r²SCAN+rVV10", "program": "dft", "energy_above_hull_meV_per_atom": 0, "magnetic_order": "none"}, "notes_on_the_results": {"notes": ["The direction of the lowest principal value lies 7° from the normal to b and c.", "The conductivity would be 7% higher without four-phonon scattering, and unchanged in the relaxation-time approximation.", "Our own correction for the longest sound waves, which phono3py's mesh samples poorly, gives 14% of the conductivity.", "Tunnelling isn't calculated again for the mean values without four-phonon scattering, with one isotope of each element and in grains, but is held at 0.30 W/(m K).", "By the fitted force constants, the lowest optical mode at Γ is 49 cm⁻¹, with 51% of its kinetic energy on In, 25% on Te, 14% on O and 10% on F; and the lowest mode of the waves that double the cell, at q = (1/2, 0, 0), is 19 cm⁻¹, moving the atoms mostly along b, with 39% of its kinetic energy on In, 39% on Te and 16% on O. Under 40 cm⁻¹ the fit can be off by tens of cm⁻¹, and can hide a weak instability.", "A separate calculation of its harmonic spectrum, by frozen waves, found no imaginary mode at its own wavevectors."]}, "run_times": {"this_property": ["Drawing of randomly displaced supercells: 3 s on 4 vCPUs (Intel Xeon).", "r²SCAN+rVV10 single point, 74 runs: from 9 s (72 atoms, 4 k-points) to 52 s (120 atoms, 2×2×2 k-mesh) on 16 vCPUs (AMD EPYC), summing to 20 min.", "r²SCAN DFPT permittivity and Born charges with their ground state (24 atoms, 24 k-points, further k-points of its own for the field's response): 19 s on 16 vCPUs (AMD EPYC).", "phono3py and FourPhonon, phonon Boltzmann transport with three-phonon scattering and randomly sampled four-phonon processes, after a fit of force constants to given forces (24 atoms, 225 three-phonon q-points): 5.3 min on 16 vCPUs (AMD EPYC).", "Together these used 6.9 vCPU-hours."]}}